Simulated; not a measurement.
{"formula": "Y2Si2O7", "space_group": "C2/m", "property": "effective masses", "method": {"name": "r²SCAN without spin–orbit coupling or phonons, as the bare bands' conductivity masses, averaged over each edge's carriers at 300 K", "program": "The DFT code and BoltzTraP2 26.3.1"}, "notes": ["A carrier's mass is the harmonic mean over directions.", "The distance to the next band is the least at one k-point, among the states within 0.1 eV of the edge.", "The remaining notes are on the crystal's structure and ground state.", "The gap in r²SCAN is typically 20 to 30% too narrow, by our tests."], "caution": "Some of these results are doubtful; see the notes after them.", "values": {"electron_mass_mₑ": 0.57, "electron_masses_by_direction_mₑ": {"at 22° from c": 0.53, "at 22° from the normal to the bc plane": 0.57, "along b": 0.62}, "electron_density_of_states_mass_mₑ": 0.56, "effective_density_of_conduction_states_at_300_K_per_cm3": 1.1e+19, "conduction_bottom_at": "Γ", "distance_to_the_next_conduction_band_eV": 0.84, "hole_mass_mₑ": 3.2, "hole_masses_by_direction_mₑ": {"at 31° from a": 1.8, "along b": 5.2, "at 31° from the normal to the ab plane": 5.3}, "hole_density_of_states_mass_mₑ": 4.2, "effective_density_of_valence_states_at_300_K_per_cm3": 2.2e+20, "valence_top_at": "Γ", "distance_to_the_next_valence_band_eV": 0.07}, "structure": {"cell": {"a": 6.884, "b": 8.992, "c": 4.733, "beta": 101.81}, "sites": [["Y", "4g", 0, 0.3066, 0], ["Si", "4i", 0.2178, 0, 0.4127], ["O", "2c", 0, 0, 0.5], ["O", "4i", 0.3798, 0, 0.7143], ["O", "8j", 0.2357, 0.1489, 0.2224]], "relaxed_in": "r²SCAN", "starting_structure": "a measured one from the Crystallography Open Database"}, "ground_state": {"method": "r²SCAN", "program": "dft", "energy_above_hull_meV_per_atom": 0, "magnetic_order": "none"}, "notes_on_the_results": {"on_the_method": {"known_error": "We have no test on bands as narrow as its holes', whose masses depend strongly on the functional, and whose real carriers often hop as small polarons, while in our tests the electrons' masses of 12 semiconductors were 8% off HSE06's."}}, "run_times": {"this_property": ["r²SCAN single point with band energies (11 atoms, 75 k-points, bands at 109 k-points): 5 s on 4 vCPUs (AMD EPYC).", "r²SCAN single point with band energies, 4 runs (11 atoms, 75 k-points): from 4 s (bands at 283 k-points) to 8 s (bands at 188 k-points) on 16 vCPUs (AMD EPYC), summing to 23 s.", "BoltzTraP2, band interpolation and Boltzmann transport (11 atoms, 4 bands, 556 irreducible k-points): 9 s on 4 vCPUs (AMD EPYC).", "Together these used 7.1 vCPU-minutes."]}}